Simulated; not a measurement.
{"formula": "SrLa3Ru", "space_group": "Pm-3m", "property": "electric field gradients and quadrupole couplings", "method": {"name": "r²SCAN", "program": "dft", "known_error": "In our tests on 74 crystals, 83 quadrupole couplings of various elements lay typically 10% from the measured ones, and within 25% four times in five, though small ones can be far off."}, "notes": ["The gradients are for atoms at rest. Vzz is the tensor's principal value of largest size. A coupling is the size of eQVzz/h, for the isotope's tabulated quadrupole moment Q (Stone, IAEA, INDC(NDS)-0833, 2021)."], "caution": "The crystal's structure or ground state is in some doubt; see the notes after the results.", "values": {"sites": {"Sr": {"Vzz_1e21_V_per_m2": 0.0}, "La": {"Vzz_1e21_V_per_m2": -0.83, "asymmetry": 0.0, "Vzz_axis": "along ⟨100⟩ (towards a neighbouring Ru)", "isotope": "139La", "quadrupole_coupling_size_MHz": 4.13, "highest_NQR_line_MHz": 0.886}, "Ru": {"Vzz_1e21_V_per_m2": 0.0}}}, "structure": {"cell": {"a": 5.716}, "sites": [["Sr", "1a", 0, 0, 0], ["La", "3c", 0, 0.5, 0.5], ["Ru", "1b", 0.5, 0.5, 0.5]], "relaxed_in": "r²SCAN", "starting_structure": "a calculated one from the Open Quantum Materials Database"}, "ground_state": {"method": "r²SCAN", "program": "dft", "energy_above_hull_meV_per_atom": 65, "magnetic_order": "none"}, "notes_on_the_results": {"notes": ["Among the atoms of La, Vzz lies along 3 different directions.", "The remaining notes are on the crystal's structure and ground state.", "Another structure of this formula, one from Alexandria in space group Cmmm, lies 11 meV per atom below the crystal."]}, "run_times": {"this_property": ["r²SCAN single point with electric field gradients, 2 runs (5 atoms): 8 s (11×11×11 k-mesh) and 12 s (2,000 k-points) on 4 vCPUs (AMD EPYC)."]}}